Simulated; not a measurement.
{"formula": "Ni7Si", "space_group": "Fm-3m", "property": "Raman spectrum", "method": {"name": "harmonic modes at Γ, from force constants by displacements in r²SCAN", "program": "The DFT code, with our own scripts for the modes and their symmetries", "known_error": "In our tests on 8 metals, half of 23 measured Raman lines were met within 2.1%, but three were 13 to 15% off."}, "notes": ["Scattering by magnons is left out.", "The k-points can move a metal's low modes far: in our tests a denser mesh raised one by half in one metal, and made a large imaginary one real in another.", "The remaining notes are on the crystal's structure and ground state.", "r²SCAN can give a metal moments that are too large, or that the real one lacks, and can choose the wrong order."], "values": {"lines_allowed_by_symmetry": 0, "strongest_line_cm-1": null, "strongest_line_percent_of_area": null, "strongest_line_efficiency_1e-9_per_cm_per_sr": 0, "total_efficiency_1e-9_per_cm_per_sr": 0, "lines": [], "optical_modes_by_where_symmetry_allows_them": {"infrared": "4T1u", "neither Raman nor infrared": "A2u + Eu + 2T2u"}}, "structure": {"cell": {"a": 6.95}, "sites": [["Ni", "4a", 0, 0, 0], ["Ni", "24d", 0, 0.25, 0.25], ["Si", "4b", 0.5, 0.5, 0.5]], "relaxed_in": "r²SCAN", "starting_structure": "a calculated one from the Alexandria database"}, "ground_state": {"method": "r²SCAN", "program": "dft", "energy_above_hull_meV_per_atom": 20, "magnetic_order": "ferromagnetic"}, "notes_on_the_results": {"notes": ["There is no first-order Raman line. Weaker scattering by pairs of phonons isn't calculated.", "A separate calculation of its harmonic spectrum, by frozen waves, found no imaginary mode at its own wavevectors."]}, "run_times": {"this_property": ["r²SCAN finite-difference Γ-point phonons with their ground state (8 atoms, 1,024 k-points, spin-polarised): 3.0 min on 16 vCPUs (Intel Xeon)."]}}